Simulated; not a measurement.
{"material": "amorphous Ga₁₉S₈₁", "family": "infrared chalcogenide glasses", "design": {"base": "S", "second": "Ga", "second_percent": 19, "third": null, "third_percent": 0, "fourth": null, "fourth_percent": 0}, "nominal_atomic_percent": {"Ga": 19.0, "S": 81.0}, "method": "A learned potential (a NEP) made 4 melts of about 100 atoms at 1400 K. The DFT code then cooled them on r²SCAN+rVV10's own forces, from 1200 to 300 K at 14 K/ps under 0.3 GPa, at Γ, with large-core PAW datasets, a cutoff of 300 eV, a smearing of 0.15 eV, steps of 7 fs and a loose convergence of the electrons. It then relaxed the atoms and the volume at 0 K, with its usual datasets. The load was chosen to bring six trial glasses near their measured densities when a learned potential cooled them. So fast a quench leaves more disorder than a real glass has, and the composition may really crystallise or unmix. The DFT code calculated the cells in r²SCAN+rVV10 at Γ, without spin. A cell counts as relaxed if no force is over 0.15 eV/Å. A learned potential proposes how the ions follow a strain or a field, and directions in which it slides are pinned. That can leave one cell's modulus a fifth too high. The moduli are Voigt's averages, an upper bound. Neighbours are counted within 0.4 Å of the sum of their covalent radii but not across four-membered rings, and their means are over the atoms. The mean bond length averages each kind of bond's median. The formation energy is from the elements' crystals, in the same build and at the same cutoff but on their own k-meshes, with no correction. The electrons' responses are plain r²SCAN's. ε∞ and the Born charges are by perturbation theory, on a shifted 2×2×2 mesh. The spectrum is the DFT code's, of independent electrons on a 2×2×2 mesh, with the empty bands raised by HSE06's shift. Tauc's line is fitted where α is 100,000 to 400,000 per cm. The index is at 1550 nm, from that spectrum alone. The index leaves out the defects' absorption, below the Tauc gap or under 0.25 eV in r²SCAN. From that cut up to the foot of the range of Tauc's fit, or to 0.2 eV above the cut if that is higher, ε₂ is capped by a curve of Tauc's form, (1 − cut/E)², which is scaled to meet the spectrum there, so that ε₂ falls to zero with no step. That shape is a choice. The index's standard error holds the cut and the cap still. A nearly gapless cell's index can be a fifth from the others'.", "check_against_measurements": "None of these values has been checked against measurements.", "density_g_per_cm3": {"mean": 2.503, "standard_error": 0.014, "cells": 4}, "youngs_modulus_gpa": null, "refractive_index": {"mean": 2.102, "standard_error": 0.012, "cells": 4}, "static_dielectric_constant": {"mean": 6.433, "standard_error": 0.238, "cells": 4}, "tauc_gap_ev": {"mean": 2.432, "standard_error": 0.1, "cells": 4}, "mean_coordination": {"mean": 2.569, "standard_error": 0.005, "cells": 4}, "mean_bond_length_angstrom": {"mean": 2.204, "standard_error": 0.003, "cells": 4}, "formation_energy_ev_per_atom": {"mean": -0.259, "standard_error": 0.005, "cells": 4}, "reuss_lower_bound_on_youngs_modulus_gpa": null, "neighbours": {"Ga": {"S": {"number": 4.013, "median_distance_angstrom": 2.299}}, "S": {"Ga": {"number": 0.938, "median_distance_angstrom": 2.299}, "S": {"number": 1.292, "median_distance_angstrom": 2.067}}}, "spectrum": {"note": "Near and below the gap it includes the defect states that so fast a quench leaves. There one cell's transition can dominate, and so coarse a mesh can exaggerate it.", "photon_energy_ev": [1.4, 1.9, 2.4, 2.9, 3.4, 3.9, 4.4, 4.9, 5.4], "epsilon_2": [0.0, 0.049, 0.262, 0.637, 1.581, 2.634, 3.825, 4.559, 4.844]}, "each_cells_hse06_gap_between_levels_at_gamma_ev": [2.096, 1.962, 1.546, 2.606], "hse06_shift_of_the_spectrum_ev": 0.738, "each_cells_refractive_index": [2.081, 2.134, 2.105, 2.088], "notes_on_the_results": {"why_null": "Values of youngs_modulus_gpa and reuss_lower_bound_on_youngs_modulus_gpa that aren't known to be sound are left out.", "remarks": ["HSE06's highest filled and lowest empty levels at Γ may be a defect's.", "HSE06's shift is how much further apart it puts the six levels on each side of the gap, on average, than r²SCAN does.", "Tauc's line is fitted to the cells' mean r²SCAN spectrum of independent electrons, raised by HSE06's shift, where α is 100,000 to 400,000 cm⁻¹.", "The cells that have a spectrum have a mean density of 2.503 g/cm³.", "The index depends on the place and the shape of its cut. With a linear ramp from 0.2 eV below the cut to 0.2 eV above it, in place of the cap, it would be 2.108."]}, "run_times": ["melt and quench on a learned NEP in LAMMPS, and an anneal on PET-MAD-S 1.6, of which only 4 hot melts are used here, 6 runs (97 to 104 atoms): 1,184 to 1,416 s each on 4 vCPUs (AMD EPYC).", "r²SCAN+rVV10 dynamics in the DFT code, for one of a quench's four stages, 16 runs (97 to 104 atoms): 266 to 400 s each on one H100.", "r²SCAN+rVV10 relaxation, 4 runs (97 to 104 atoms): 71 to 143 s each on 8 vCPUs (Intel Xeon).", "r²SCAN optical spectrum and HSE06 levels in the DFT code, 4 runs (97 to 104 atoms): 50 to 192 s each on 16 vCPUs (AMD EPYC, Intel Xeon).", "r²SCAN+rVV10 elastic constants in the DFT code, with the ions' moves proposed by the learned potential PET-MAD-S 1.6, 4 runs (97 to 104 atoms): 216 to 247 s each on 16 vCPUs (AMD EPYC, Intel Xeon).", "r²SCAN response to a field in the DFT code, 4 runs (97 to 104 atoms): 14 to 18 s each on one H100.", "r²SCAN+rVV10 force constants in the DFT code, along moves proposed by the learned potential PET-MAD-S 1.6, 4 runs (97 to 104 atoms): 141 to 255 s each on 16 vCPUs (AMD EPYC, Intel Xeon)."]}